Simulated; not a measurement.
{"property": "hyperfine couplings of a paramagnetic defect, as ESR and ENDOR would see them", "host": "monoclinic HfO₂", "formula": "HfO2", "defect": "La on a site of Hf next to Sc on a site of Hf", "symbol": "La_Hf–Sc_Hf", "charge": -1, "spin_S": "1/2", "method": "Every coupling is calculated by DFT, and not measured, in the plane-wave PAW program VASP 6.6.1 (a patched build), with the tensors as in Szász, Hornos, Marsman and Gali (Phys. Rev. B 88, 075202). Each is under its method's name: the screened hybrid HSE06; DD-PBE0, an unscreened hybrid with a share of 1/ε∞ = 0.22 of exact exchange (with ε∞ from r²SCAN in our DFT code); the meta-GGA r²SCAN; or the GGA PBEsol. With less exact exchange a trapped carrier tends to spread further. The cell has 144 sites, on r²SCAN's lattice from our DFT code, with the Γ point alone, a cutoff of 400 eV and the PAW files Hf_sv, La_GW, O and Sc_sv. The starting structure and the spin came from an earlier search over sites, shapes and spins, in r²SCAN and HSE06 in our DFT code. HSE06 relaxed it at that spin, aiming at forces under 0.05 eV/Å. Each method was then made self-consistent at that one structure and spin, from HSE06's orbitals. The contact term includes VASP's perturbative term for the core's polarisation at O and Sc, which VASP finds with a GGA's potential in every method. It leaves out the frozen core's polarisation at Hf and La. No quadrupole coupling is given for La and Hf, as the field gradient there depends too much on the PAW file or on spin–orbit coupling. The calculation is scalar-relativistic, with no spin–orbit coupling, and so has no g shift and no orbital term. It has no vibrations either. Nuclear spins, moments and abundances are from EasySpin's table, after Stone (IAEA INDC(NDS)-0658 and 0650).", "lab_check": "For nuclei other than transition-metal guests' own, the method passed its check against 73 measured couplings of 45 centres: HSE06's median error in a coupling's size was 7%, with 65 within 30%. DD-PBE0's was 7%, r²SCAN's 10% and PBEsol's 19%. HSE06's median error in 16 measured quadrupole couplings' sizes was 8%, and 58 of 71 centres had the point group of their source's model. Signs weren't checked, and many of the measured values were read from abstracts or from others' tables. Another 8 measured centres have no finished calculation.", "known_error": "In tests in HSE06 on a few centres, the largest coupling of the atom with the most spin changed by up to 7% in a cell twice as large (5 centres, in SiC, AlN, Si₃N₄ and HfO₂), by up to 3% with a higher cutoff and finer grids (9 centres), and by under 1% when relaxed further (10). In the first two of those tests, weaker couplings changed by up to 11% and 6%. All of those were at the Γ point. For five more centres in smaller cells of InGaZnO₄, In₂O₃ and ZnO, three of them at a mean-value point, the higher cutoff and finer grids changed none by over 4%. In narrower gaps the spin reaches further, and the errors are larger: for Se⁺ in Si, in PBEsol, 512 sites on a mesh changed the nearest Si's coupling by about 20%, and a weaker one by over a factor of two. Each PAW file was tested on a few small radicals or free ions, against all-electron X2C in PySCF in the same functional, with the coupling's operator by our own code. Each isotope below has VASP's error in a for the worst test with s-like spin, and for the worst with pure p or d spin, whose a comes from polarisation alone, where there was such a test. Those errors are percentages of the all-electron HSE06 value, and a positive one lies on the side away from zero. With p or d spin, much of r²SCAN's and PBEsol's difference from HSE06 in a is this error in the core's treatment, so b and the atoms' spins compare the functionals more fairly. The field gradients weren't tested in that way. Quadrupole couplings of B, Zn, Ga, Ge and In may be somewhat off. Searching 61 defects again, with three times the random moves, found a lower state at 7 of their 183 stable charges (4%).", "definitions": "Couplings are for H = S·A·I, with the state's whole spin S, and include the sign of the isotope's magnetic moment. The isotropic part a is the contact term. The axial part b is half of the dipolar principal value of largest size, so an axial tensor has a + 2b along its axis and a − b across it. At g = 2, 28.0 MHz splits a line by 1 mT. Vzz is the electric field gradient's principal value of largest size, and η is |Vxx − Vyy|/|Vzz|. In the methods other than HSE06, b and Vzz are from the principal values whose axes lie nearest to HSE06's. An atom's spin is the net spin, in electrons, of all the space that is nearer to it than to any other atom, so a vacancy's is shared among its neighbours. The parts by angular momentum are those within its PAW sphere, which misses much of a diffuse orbital and can take in some of a neighbour's. Places are in Å from the defect's middle. They and the axes are in the Cartesian frame of the primitive cell below. A small v is a vacancy.", "notes": ["In the search this charge was never the lowest, at any Fermi level in the gap, so it would be seen only out of equilibrium, as after light or irradiation."], "structure_in_HSE06": {"in_words": "One La lies on a 7-fold site of Hf, with 7 O at 2.23 to 2.47 Å. One Sc lies on a 7-fold site of Hf, with 7 O at 2.03 to 2.63 Å. Those two atoms are 3.83 Å apart.", "atoms_as_element_x_y_z_spin": ["La -1.37 1.31 0.26 0.02", "Sc 1.37 -1.31 -0.26 -0.01", "O -0.45 -2.18 -0.40 0.00", "O 0.72 0.35 0.73 0.49", "O 2.48 -2.74 -1.35 0.00", "O 0.52 -0.42 -1.99 0.00", "O 2.04 -2.60 1.32 0.00", "O 2.95 -0.02 -1.13 0.00", "O -0.34 3.17 -0.43 0.00", "O -2.34 -0.16 -1.23 0.00", "O -0.72 2.11 2.39 0.01", "O -2.74 -0.22 1.57 0.00", "O -2.71 2.55 -1.40 0.01", "O -3.15 2.61 1.37 0.01", "O 2.59 0.02 1.65 0.46"]}, "spin_on_all_atoms_by_element": {"HSE06": {"Hf": -0.02, "La": 0.02, "O": 1.01, "Sc": -0.01}, "DD-PBE0": {"Hf": -0.02, "La": 0.03, "O": 1.0, "Sc": -0.01}, "r²SCAN": {"Hf": -0.02, "La": 0.03, "O": 1.0, "Sc": -0.01}, "PBEsol": {"Hf": -0.01, "La": 0.03, "O": 0.99, "Sc": -0.01}}, "isotopes": {"¹³⁹La": {"I": "7/2", "γ/2π_MHz/T": 6.061, "Q_barn": 0.2, "natural_abundance_percent": 99.91, "tests_on_radicals": {"with pure d spin": "none", "with s-like spin": {"all_electron_a_in_HSE06_MHz": 2920, "VASP's_error_percent": {"HSE06": -8, "r²SCAN": -11, "PBEsol": -17}}, "VASP's_error_in_b_in_HSE06_percent": -2}}, "⁴⁵Sc": {"I": "7/2", "γ/2π_MHz/T": 10.359, "Q_barn": -0.22, "natural_abundance_percent": 100.0, "tests_on_radicals": {"with pure d spin": {"all_electron_a_in_HSE06_MHz": -230, "VASP's_error_percent": {"HSE06": 3, "r²SCAN": -24, "PBEsol": 4}}, "with s-like spin": {"all_electron_a_in_HSE06_MHz": 1569, "VASP's_error_percent": {"HSE06": -4, "r²SCAN": 1, "PBEsol": -4}}, "VASP's_error_in_b_in_HSE06_percent": 13}}, "¹⁷O": {"I": "5/2", "γ/2π_MHz/T": -5.774, "Q_barn": -0.0256, "natural_abundance_percent": 0.038, "tests_on_radicals": {"with s-like spin": {"all_electron_a_in_HSE06_MHz": -275, "VASP's_error_percent": {"HSE06": 3, "r²SCAN": 15, "PBEsol": 6}}, "with pure p spin": {"all_electron_a_in_HSE06_MHz": -58.8, "VASP's_error_percent": {"HSE06": 5, "r²SCAN": 69, "PBEsol": 19}}, "VASP's_error_in_b_in_HSE06_percent": 2}}, "¹⁷⁷Hf": {"I": "7/2", "γ/2π_MHz/T": 1.728, "Q_barn": 3.37, "natural_abundance_percent": 18.6, "tests_on_radicals": {"with pure d spin": "none", "with s-like spin": {"all_electron_a_in_HSE06_MHz": 511, "VASP's_error_percent": {"HSE06": 10, "r²SCAN": 10, "PBEsol": 12}}, "VASP's_error_in_b_in_HSE06_percent": -7}}}, "about_the_shells": "No symmetry was imposed on the runs. The approximate point group has those of the crystal's operations that keep the nearby atoms within 0.07 Å (0.2 Å in a flexible network, if its bonds match), and the main spins and their couplings within 15%, in HSE06 or on a mesh if one was run. Spins and tensors are averaged over it, since the supercell and its k-point often have less symmetry than the defect. Where they split like nuclei by more than that, the group found is too low. A shell is the nuclei of one element that lie about as far from the defect's middle and whose principal values match within about 5% of the largest, by symmetry or by chance. Its values are their mean, and its place, neighbours and axis are those of one of them. Only the defect's own atoms, those with the most spin and the most strongly coupled are given, and none that lies nearly as close to the defect's image in the next cell. The values are for one frozen structure, whose spin can be gathered on fewer atoms than ESR finds. A real centre that hops or tunnels between like distortions shows their average, and one on another of the host's sites may differ.", "approximate_point_group": "C1", "shells": [{"nucleus": "¹³⁹La", "count": 1, "role": "the defect's own", "place_Å": "-1.37 1.31 0.26", "from_the_nearest_atom_with_the_most_spin_Å": 2.35, "neighbours": "7 O at 2.23 to 2.47 Å", "spin_on_each_atom": {"HSE06": 0.024, "DD-PBE0": 0.025, "r²SCAN": 0.026, "PBEsol": 0.029}, "spin_in_its_sphere_in_HSE06": {"s": 0.003, "p": 0.015, "d": 0.005, "f": 0.003}, "isotropic_a_MHz": {"HSE06": 145, "DD-PBE0": 144, "r²SCAN": 163, "PBEsol": 124}, "axial_b_MHz": {"HSE06": 38.1, "DD-PBE0": 38.4, "r²SCAN": 40.9, "PBEsol": 43.7}, "principal_values_in_HSE06_MHz": [222, 108, 107], "axis_of_b_in_HSE06": "0.87 -0.45 0.21"}, {"nucleus": "⁴⁵Sc", "count": 1, "role": "the defect's own", "place_Å": "1.37 -1.31 -0.26", "from_the_nearest_atom_with_the_most_spin_Å": 2.04, "neighbours": "7 O at 2.03 to 2.63 Å", "spin_on_each_atom": {"HSE06": -0.012, "DD-PBE0": -0.011, "r²SCAN": -0.011, "PBEsol": -0.008}, "spin_in_its_sphere_in_HSE06": {"s": -0.001, "p": -0.002, "d": -0.011}, "isotropic_a_MHz": {"HSE06": -12.4, "DD-PBE0": -11.7, "r²SCAN": -12.2, "PBEsol": -7.31}, "core's_part_of_a_in_HSE06_MHz": 1.47, "axial_b_MHz": {"HSE06": 0.92, "DD-PBE0": 0.93, "r²SCAN": 0.85, "PBEsol": 0.97}, "principal_values_in_HSE06_MHz": [-13.6, -13.1, -10.6], "axis_of_b_in_HSE06": "-0.34 0.88 0.33", "quadrupole_coupling_eQVzz/h_MHz": {"HSE06": 13.3, "DD-PBE0": 13.3, "r²SCAN": 13.8, "PBEsol": 13.2}, "η_in_HSE06": 0.69}, {"nucleus": "¹⁷O", "count": 1, "place_Å": "2.59 0.02 1.65", "from_the_nearest_atom_with_the_most_spin_Å": 2.11, "neighbours": "1 O at 2.11 Å, 3 Hf at 2.16 to 2.18 Å and 1 Sc at 2.63 Å", "spin_on_each_atom": {"HSE06": 0.458, "DD-PBE0": 0.456, "r²SCAN": 0.44, "PBEsol": 0.414}, "spin_in_its_sphere_in_HSE06": {"s": 0.013, "p": 0.394}, "isotropic_a_MHz": {"HSE06": -79.6, "DD-PBE0": -76.3, "r²SCAN": -98.8, "PBEsol": -57.1}, "core's_part_of_a_in_HSE06_MHz": 64.2, "axial_b_MHz": {"HSE06": -75.0, "DD-PBE0": -74.6, "r²SCAN": -72.1, "PBEsol": -65.5}, "principal_values_in_HSE06_MHz": [-230, -4.99, -4.21], "axis_of_b_in_HSE06": "0.86 0.05 0.51", "quadrupole_coupling_eQVzz/h_MHz": {"HSE06": -6.8, "DD-PBE0": -6.76, "r²SCAN": -6.34, "PBEsol": -5.7}, "η_in_HSE06": 0.16}, {"nucleus": "¹⁷O", "count": 1, "role": "the one with the most spin in HSE06", "place_Å": "0.72 0.35 0.73", "neighbours": "1 Sc at 2.04 Å, 1 Hf at 2.07 Å, 1 O at 2.11 Å and 1 La at 2.35 Å", "spin_on_each_atom": {"HSE06": 0.491, "DD-PBE0": 0.487, "r²SCAN": 0.468, "PBEsol": 0.43}, "spin_in_its_sphere_in_HSE06": {"s": 0.011, "p": 0.426}, "isotropic_a_MHz": {"HSE06": -60.8, "DD-PBE0": -57.4, "r²SCAN": -81.9, "PBEsol": -40.2}, "core's_part_of_a_in_HSE06_MHz": 69.3, "axial_b_MHz": {"HSE06": -80.5, "DD-PBE0": -79.8, "r²SCAN": -77.0, "PBEsol": -68.2}, "principal_values_in_HSE06_MHz": [-222, 20.4, 19.2], "axis_of_b_in_HSE06": "0.92 -0.18 0.35", "quadrupole_coupling_eQVzz/h_MHz": {"HSE06": -8.32, "DD-PBE0": -8.2, "r²SCAN": -7.61, "PBEsol": -6.69}, "η_in_HSE06": 0.3}, {"nucleus": "¹⁷⁷Hf", "count": 1, "place_Å": "0.96 1.06 2.66", "from_the_nearest_atom_with_the_most_spin_Å": 2.07, "neighbours": "7 O at 2.01 to 2.32 Å", "spin_on_each_atom": {"HSE06": -0.015, "DD-PBE0": -0.015, "r²SCAN": -0.014, "PBEsol": -0.01}, "spin_in_its_sphere_in_HSE06": {"s": -0.001, "p": -0.001, "d": -0.015}, "isotropic_a_MHz": {"HSE06": -23.9, "DD-PBE0": -22.9, "r²SCAN": -20.8, "PBEsol": -16.1}, "axial_b_MHz": {"HSE06": -0.82, "DD-PBE0": -0.8, "r²SCAN": -0.79, "PBEsol": -0.71}, "principal_values_in_HSE06_MHz": [-25.5, -23.6, -22.5], "axis_of_b_in_HSE06": "-0.26 0.74 0.62"}, {"nucleus": "¹⁷⁷Hf", "count": 1, "place_Å": "3.53 1.46 0.30", "from_the_nearest_atom_with_the_most_spin_Å": 3.05, "neighbours": "7 O at 2.05 to 2.22 Å", "spin_on_each_atom": {"HSE06": -0.005, "DD-PBE0": -0.005, "r²SCAN": -0.005, "PBEsol": -0.004}, "spin_in_its_sphere_in_HSE06": {"d": -0.005}, "isotropic_a_MHz": {"HSE06": -8.27, "DD-PBE0": -8.01, "r²SCAN": -8.6, "PBEsol": -7.63}, "axial_b_MHz": {"HSE06": -0.39, "DD-PBE0": -0.38, "r²SCAN": -0.42, "PBEsol": -0.32}, "principal_values_in_HSE06_MHz": [-9.06, -7.99, -7.76], "axis_of_b_in_HSE06": "0.52 0.72 -0.47"}, {"nucleus": "¹⁷O", "count": 1, "place_Å": "4.84 -0.47 3.21", "from_the_nearest_atom_with_the_most_spin_Å": 4.88, "neighbours": "3 Hf at 2.04 to 2.13 Å", "spin_on_each_atom": {"HSE06": 0.015, "DD-PBE0": 0.016, "r²SCAN": 0.02, "PBEsol": 0.025}, "spin_in_its_sphere_in_HSE06": {"p": 0.013}, "isotropic_a_MHz": {"HSE06": -3.21, "DD-PBE0": -3.11, "r²SCAN": -4.41, "PBEsol": -2.3}, "core's_part_of_a_in_HSE06_MHz": 2.21, "axial_b_MHz": {"HSE06": -2.84, "DD-PBE0": -2.92, "r²SCAN": -3.58, "PBEsol": -4.15}, "principal_values_in_HSE06_MHz": [-8.88, -0.42, -0.32], "axis_of_b_in_HSE06": "0.72 -0.43 0.54", "quadrupole_coupling_eQVzz/h_MHz": {"HSE06": 0.74, "DD-PBE0": 0.7, "r²SCAN": 0.53, "PBEsol": 0.52}, "η_in_HSE06": 0.79}, {"nucleus": "¹⁷⁷Hf", "count": 1, "place_Å": "3.14 -1.61 2.95", "from_the_nearest_atom_with_the_most_spin_Å": 3.82, "neighbours": "7 O at 2.02 to 2.30 Å", "spin_on_each_atom": {"HSE06": 0.003, "DD-PBE0": 0.003, "r²SCAN": 0.003, "PBEsol": 0.004}, "spin_in_its_sphere_in_HSE06": {"p": 0.001, "d": 0.002}, "isotropic_a_MHz": {"HSE06": 0.78, "DD-PBE0": 0.85, "r²SCAN": -1.16, "PBEsol": -0.92}, "axial_b_MHz": {"HSE06": 2.11, "DD-PBE0": 2.13, "r²SCAN": 2.07, "PBEsol": 2.23}, "principal_values_in_HSE06_MHz": [5.0, -1.42, -1.26], "axis_of_b_in_HSE06": "0.01 0.74 -0.68"}], "agreement_between_methods": {"about": "Each is against HSE06. The overlap is 1 − Σ|s − s′|/Σ(|s| + |s′|) over all atoms, and is 1 where their spins are the same. The counts and the mean are over the shells above that have a principal value of 5 MHz or more in HSE06, and the mean is of the changes' sizes, in the principal value whose axis lies nearest to that of HSE06's largest. DD-PBE0 has nearly HSE06's share of exact exchange in this host, so their agreement is little test.", "DD-PBE0": {"overlap_of_the_atoms'_spins": 0.99, "shells_with_the_same_sign_of_a": "7 of 7", "same_strongest_shell": true, "mean_change_in_the_largest_principal_value_percent": 3}, "r²SCAN": {"overlap_of_the_atoms'_spins": 0.96, "shells_with_the_same_sign_of_a": "7 of 7", "same_strongest_shell": false, "mean_change_in_the_largest_principal_value_percent": 10}, "PBEsol": {"overlap_of_the_atoms'_spins": 0.9, "shells_with_the_same_sign_of_a": "7 of 7", "same_strongest_shell": false, "mean_change_in_the_largest_principal_value_percent": 20}}, "host_crystal": {"space_group": "P2_1/c", "primitive_cell_Å": ["5.1136 0.0000 -0.0068", "0.0000 5.1816 0.0000", "-0.8647 0.0000 5.2237"], "supercell_matrix": [[-1, 2, -1], [1, 2, 1], [2, -1, -1]], "nearest_image_Å": 12.4}, "run_times": ["a rough start in PBEsol or PBEsol+U, an HSE06 relaxation, and the couplings in HSE06 and then in the three other methods, in VASP (144 atoms): 9,810 s on 16 vCPUs (AMD EPYC)."]}